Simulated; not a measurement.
{"formula": "Fr2PbCl4", "space_group": "I4/mmm", "property": "spin–orbit splittings at the band edges", "method": {"name": "r²SCAN with spin–orbit coupling", "program": "dft", "known_error": "In our tests on 11 semiconductors with no atom heavier than tellurium, r²SCAN's split-off energies were typically 5% under the measured ones (in Carrier and Wei, arXiv:cond-mat/0403409), while its gaps are usually too narrow, and its spin splittings have had only one test against measurement (Sakano et al., arXiv:1205.3005)."}, "notes": ["The bands, and so the gap, were made self-consistent with spin–orbit coupling, with no atom moved.", "The crystal has an inversion, which with time reversal keeps every level twofold, so no band's spins are split.", "Coordinates of k are in the reciprocal axes of the conventional cell.", "The remaining notes are on the crystal's structure and ground state.", "Nearly all the compounds of Fr from which the hull is built are copies of like elements' compounds, so a missing competing phase is likelier than usual.", "Without spin–orbit coupling, the gap in r²SCAN+rVV10 of a halide of Tl or Pb is typically about 10% too narrow.", "With spin–orbit coupling a gap in r²SCAN+rVV10 is usually too narrow, so it needn't be nearer the real one than the gap without."], "structure": {"cell": {"a": 5.603, "c": 17.546}, "sites": [["Fr", "4e", 0, 0, 0.3594], ["Pb", "2a", 0, 0, 0], ["Cl", "4c", 0, 0.5, 0], ["Cl", "4e", 0, 0, 0.163]], "relaxed_in": "r²SCAN+rVV10", "starting_structure": "a guess, made by putting other elements into another crystal's structure, with its cell estimated from like compounds, by learned potentials and a fit to DFT's volumes"}, "values": {"r²SCAN_gap_without_the_coupling_eV": 2.93, "r²SCAN_gap_with_the_coupling_eV": 2.0, "valence_top_at": "zone-boundary point k = (0.5, 0.5, 0)", "conduction_bottom_at": "zone-boundary point k = (0.5, 0.5, 0)", "valence_spin_splitting_meV": 0, "valence_spin_splitting_coefficient_α_eV_Å": 0, "conduction_spin_splitting_meV": 0, "conduction_spin_splitting_coefficient_α_eV_Å": 0}, "ground_state": {"method": "r²SCAN+rVV10", "program": "dft", "energy_above_hull_meV_per_atom": 17, "magnetic_order": "none"}, "notes_on_the_results": {"notes": ["Without the coupling, the conduction edge at the zone-boundary point k = (0.5, 0.5, 0) has three levels within 1.02 eV. With it, the second pair of levels there lies 1.41 eV higher than the first, and the third 2.09 eV higher. The closest fit to one threefold level has a split-off energy of 1.60 eV. That doesn't count as a value, since levels so far apart may be unrelated, and fit by chance.", "Without the coupling, the valence edge isn't a threefold level that lies clear of the other bands, so it gets no split-off energy."]}, "run_times": {"this_property": ["r²SCAN single point, 2 runs (7 atoms): 7 s (32 k-points) and 17 s (147 k-points) on 4 vCPUs (Intel Xeon).", "r²SCAN single point with band energies, 2 runs (7 atoms, 32 k-points): 10 s (bands at 16 k-points) and 27 s (bands at 51 k-points) on 4 vCPUs (Intel Xeon).", "r²SCAN+SOC single point with band energies (7 atoms, 32 k-points, with a search for the band edges over many further k-points): 63 s on 16 vCPUs (Intel Xeon).", "Together these used 21 vCPU-minutes."]}}